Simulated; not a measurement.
{"formula": "YSc2N3", "space_group": "P-3m1", "property": "point defect", "of": {"defect": "Sc vacancy"}, "method": {"name": "r²SCAN supercell at one k-point, searched from several starting structures in PBEsol, corrected for its size, and set against HSE06's band edges", "program": "VASP 6.6.1, with our DFT code for the band edges and the permittivity, and pydefect 0.10.1 for the correction"}, "notes": ["Only the nearest neighbours are listed, so longer bonds may be left out."], "caution": "Some of these results are doubtful; see the notes after them.", "values": {"host_band_gap_eV": 0.91, "stable_charges": [3, -3], "further_charges_may_be_stable": true, "transition_levels": [{"charges": "+3/-3", "above_valence_band_eV": 0.24, "below_conduction_band_eV": 0.67}], "formation_energy_with_fermi_level_at_valence_band_top_eV": {"+3": 6.24, "+2": 6.58, "+1": 7.26, "-3": 7.67}, "formation_energy_with_fermi_level_in_mid_gap_eV": 6.31, "growth_for_these_energies": {"favours_the_defect": "most", "chemical_potentials_from_elements_at_0_K_eV": {"Sc": -3.33}, "in_equilibrium_with": ["the phases into which the crystal would decompose, in its place", "N₂ gas at 1000 K and 1 bar", "solid ScN from the Materials Project"]}, "opposite_growth": {"chemical_potentials_from_elements_at_0_K_eV": {"Sc": -0.44}, "in_equilibrium_with": ["the phases into which the crystal would decompose, in its place", "elemental Y", "solid ScN from the Materials Project", "solid YN from the Materials Project"], "adds_to_formation_energy_eV": 2.89}, "capture_of_a_carrier": {"charge_before": 3, "captures": "electron", "zero_phonon_line_eV": 0.58, "relaxation_energy_eV": 0.9, "mean_phonon_energy_meV": 47, "huang_rhys_factor": 19.0, "classical_barrier_to_nonradiative_capture_eV": 0.03, "emission_peak_if_radiative_eV": null, "emission_width_at_300_K_eV": null}}, "structure": {"cell": {"a": 3.278, "c": 8.029}, "sites": [["Y", "1a", 0, 0, 0], ["Sc", "2d", "1/3", "2/3", 0.3404], ["N", "1b", 0, 0, 0.5], ["N", "2d", "1/3", "2/3", 0.8198]], "relaxed_in": "r²SCAN", "starting_structure": "a calculated one from the Open Quantum Materials Database"}, "ground_state": {"method": "r²SCAN", "program": "our DFT code", "energy_above_hull_meV_per_atom": 54, "magnetic_order": "none"}, "notes_on_the_results": {"notes": ["Charges from +3 to −3 were calculated, in a supercell of 54 atoms whose images lie 9.8 Å apart. There, at one mean-value k-point, away from Γ, VASP relaxed 32 defect structures with PBEsol, and then, with r²SCAN, the best at each charge that the defect held. A relaxation stops, often at its first step in the second functional, once it is predicted to gain under 4 meV more in the first or 8 meV in the second, and that gain is counted. One that runs out of steps may have up to 50 meV left. The size correction (after Kumagai and Oba) uses a static permittivity of 59.", "Aligned by the mean electrostatic potential, HSE06's valence-band top lies 0.42 eV below r²SCAN's, and its conduction-band bottom 0.13 eV above r²SCAN's, whose gap is 0.36 eV with the supercell's settings. Unless it is said below, a deep level stays put while those edges move, so its depth changes by that edge's shift.", "The level (+3/−3) takes more than one electron at once (negative U), and there the charge +2 lies 0.10 eV higher, +1 lies 0.54 eV higher, 0 lies 0.69 eV higher by a hydrogen-like estimate, −1 lies 0.46 eV higher by a hydrogen-like estimate and −2 lies 0.22 eV higher by a hydrogen-like estimate.", "At a charge of −3, its 6 nearest N (at first 2.29 Å away) move about 0.15 Å outwards. At a charge of +3, one N atom nearby moves 1.9 Å, and then has 2 N at 1.34 Å.", "At a charge of +1 it or the atoms near it can rearrange, but the best such structure that was found misses being stable by 0.54 eV where it comes nearest: one N atom nearby moves 2.1 Å, into the empty site, and then has 1 N at 1.29 Å.", "These energies put the crystal 54 meV per atom above its competing phases of other formulas, so it is taken as level with them, which narrows the chemical potentials' range or fixes them.", "At a charge of +3 the defect can capture an electron from the conduction-band bottom, which frees 0.58 eV. The atoms then move, by 5.5 amu^½ Å in mass-weighted distance, and give 0.90 eV to phonons, which is more than that, so it gives off no light. Of that relaxation, 0.23 eV is the correction for the cell's size, mostly for the ions' polarisation beyond it. The motion and its forces are only those within the cell. By the forces that set off that motion, the phonons' mean energy is 47 meV, and so the Huang–Rhys factor is 19. The two states' parabolas cross 0.03 eV up, which is the classical barrier to capture without light. Any error in HSE06's gap passes into these energies. This capture is at the level (+3/+2), 0.34 eV above the valence-band top and 0.58 eV below the conduction-band bottom. That isn't among the levels above, since the state at a charge of +2 misses being stable by 0.10 eV where it comes nearest. In that state, with one unpaired electron and 68% of the atoms' spin on two N, one N atom nearby moves 2.1 Å, into the empty site, and then has 1 N at 1.22 Å. Stiff modes rule the phonons' mean energy, so the Huang–Rhys factor is a lower bound. In our tests in GaN, this method's emission peaks were 0.15 to 0.9 eV too low.", "At a charge of −1 or above, the vacancy's holes can bond the anions around it in many ways. So further starting structures brought those anions together, or moved one towards the empty site. The most promising new structures, if any, were also relaxed in r²SCAN, and count where it finds them clearly lower. A still lower one isn't ruled out. That near the valence-band top, and at so high a charge, (+3/−3) may not lie in the gap at all, given the error of the correction for the cell's size.", "With the Fermi level at the conduction-band bottom, Y on Sc's site and a distant vacancy of Y together cost 1.0 eV less, so there this vacancy may turn into such a pair.", "N₂ is taken as no richer than at 1000 K and 1 bar, and all else is at 0 K. No growth is in equilibrium with so unstable a crystal. Its own atoms' chemical potentials are on average 0.05 eV higher than those that are used, and one element's may be many times that, which would shift the formation energies, but not the levels.", "The remaining notes are on the crystal's structure and ground state.", "In r²SCAN, a gap as narrow as this crystal's is often half the real one, or less."], "on_the_method": {"known_error": "This sort of defect wasn't checked systematically, but donors' levels deeper than 0.1 eV were 0.4 eV from measured ones on average, and anion vacancies' 0.6 eV; formation energies were 0.5 eV off for Schottky and Frenkel pairs, nearly all in halides, and a like calculation of neutral oxygen vacancies was 0.8 eV off."}}, "run_times": {"this_property": ["Our DFT code, r²SCAN single point (6 atoms, 144 k-points): 7 s on 4 vCPUs (Intel Xeon Platinum 8488C).", "Our DFT code, HSE06 single point with band energies (6 atoms, 243 k-points, bands at 1 k-point): 19 s on 16 vCPUs (AMD EPYC).", "Our DFT code, r²SCAN single point with band energies (6 atoms, 243 k-points, bands at 4 k-points): 4 s on 4 vCPUs (Intel Xeon 6975P-C).", "Our DFT code, r²SCAN DFPT Γ-point phonons, permittivity and Born charges with their ground state (6 atoms, 400 k-points, 1,176-point k-mesh for the density and further k-points of its own for the field's response): 26 s on 16 vCPUs (AMD EPYC).", "pydefect, finite-size charge corrections, 41 runs: 2 to 4 s each on 4 vCPUs, summing to 1.8 min.", "Its runs, timed or not, include those on the perfect crystal, and any on an element, but not those behind its hull of competing phases."]}}